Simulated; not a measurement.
{"reaction": "[AsO₂(C₂H₃O₂)(OH)]⁻ + C₂H₄O₂ ⇌ [AsO(C₂H₃O₂)₂(OH)₂]⁻", "what": "Exchange of hydroxide, oxide or water for C₂H₄O₂, to give As(V) with 2 × acetate, at a net charge of −1", "ligand": {"name": "acetate", "as_a_neutral_molecule": "C₂H₄O₂", "SMILES_without_its_movable_protons,_and_with_its_donors_numbered": "[O-:1]C(C)=[O:2]"}, "about": "An equilibrium in water at 25 °C and infinite dilution, of the sort that decides what wet etches, cleans and polishes dissolve and keep in solution. A complex here has one central atom, and is given in its lowest form found, with whatever number of bound waters that has. Ions and ligands are crossed to fill series, so many of these species would really precipitate, polymerise or react further, or form too slowly to be seen, and none of that is considered.", "series": ["Exchange of hydroxide, oxide or water for C₂H₄O₂, to give M(V) with 2 × acetate, at a net charge of −1", "Exchange of hydroxide, oxide or water for L, with a charge of 0, to give As(V) with 2 × L, at a net charge of −1", "Exchange of hydroxide, oxide or water for C₂H₄O₂, to give As(V) with n × acetate, at a net charge of −1", "Exchange of hydroxide, oxide or water for C₂H₄O₂, to give As(V) with 2 × acetate, at a net charge of q"], "method": {"solvent": "There are two models of the water, both inside a continuum. The fuller one gives each solute 12 explicit outer waters, beyond any that are bound to its centre. The other has no outer waters. The continuum has no hydrogen bonds, and hydrates small or highly charged ions too weakly, so without outer waters a reaction that neutralises charge is often too favourable by many powers of ten.", "structures": "The learned potential OrbMol-v2, with a cheap continuum and corrections from DFT, searched the number of bound waters, the donors, the protons' places, the shape and the conformation. The lowest forms were then relaxed in B3LYP-D4 by PySCF, in C-PCM water with SMD's radii, with def2-SVP on H to F, def2-TZVP on heavier atoms (less the main groups' f functions), and diffuse functions on N, chalcogens and halogens. They were ranked by their free energy in ωB97M-V, the main method, less 8 kJ/mol for each bound water, which is our estimate of its gain from outer waters. The lowest was given outer waters, as were any close second and any likely form with one or two more bound waters, which may last only among outer ones. The lowest of those was then taken, by that method and the potential's vibrations, or by DFT's own where those were in doubt. It's used in every method. The model with no outer waters uses the form from which that cluster was begun, which needn't be its own lowest. Except under its clusters, a species is described below as it is with no outer waters.", "outer_waters": "The learned potential searched about 250 arrangements of the outer waters on that form, and B3LYP-D4 relaxed the whole of the likeliest cluster in which the solute keeps its protons and ligands. Its vibrations are from one-sided differences of DFT's forces, less the potential's estimate of their anharmonic error. A solute X has the chemical potential of X(H₂O)₁₂, less that of (H₂O)₁₂ at a twelfth of the liquid's concentration. One minimum so stands for the liquid's many arrangements. Bound waters may come off as it relaxes, which leaves more than 12 outer ones, and those further ones are subtracted at water's own chemical potential. The solute's conformation isn't searched again among the waters, so it may keep an inner hydrogen bond that they would really open. A free ligand, or an ion with only water's ligands, usually has the mean of two or three independent searches. Any CCSD(T) value with outer waters is ωB97M-V's, plus what CCSD(T) changes in the reaction without them, in which each proton is for this counted as H₃O⁺ less H₂O. There is none if a species has another form among the waters.", "free_energies": "All methods share the terms for nuclear motion: a rigid rotor with B3LYP-D4's unscaled harmonic vibrations, from differences of its forces, with Grimme's free-rotor entropy for modes under about 100 cm⁻¹. Small imaginary wavenumbers, which waters' nearly free turns often give, count as real. The terms include the spin's multiplicity and the symmetry number, which for a complex and its clusters is that of its donors on the nearest ideal polyhedron, halved if it's chiral and its ligand isn't. A linear complex has the whole molecule's, if that is larger. Other forms, conformers and orbital degeneracy aren't counted. Solutes are at 1 mol/L, and water is the pure liquid.", "energies": "Final energies are single points by PySCF, in the def2-TZVPD basis with density fitting, in SMD's continuum of water at 25 °C, with SMD18's radii for Br and I and at least 2 Å for each metal. Elements past Kr have def2's scalar-relativistic core potentials, and there is no other relativity, no spin–orbit coupling and no counterpoise correction. The second continuum is C-PCM, with 1.2 times the van der Waals radii (1.32 Å for H, and at least 2.4 Å for metals) and no surface tensions. The values in a vacuum are on the same structures. There most ions with two or more negative charges don't bind their last electrons, which only the basis holds in. CCSD(T) is a composite estimate of its basis limit in a vacuum, with ωB97M-V's solvation energy added: Hartree–Fock in quadruple zeta, MP2's correlation extrapolated from triple and quadruple zeta (both by PySCF), and Psi4's DLPNO-CCSD(T) less its local MP2 in triple zeta, with its normal cut-offs, but for a tight one on pairs and looser ones on triples. The bases are jun-cc-pV(n+d)Z for H, B to F and Al to Cl, cc-pwCVnZ for the d block, and aug-cc-pwCVnZ less its highest diffuse shell for the heavier p block, with core potentials from Cu on. The d block's outer cores and the heavier p block's d shells are correlated, and other cores are frozen. On 14 small reactions of ours, the local approximation was 0.014 eV (0.6% of their mean size) from canonical CCSD(T) on average, and at most 0.04 eV (3%), and bound every complex a little too weakly.", "water": "With outer waters, a water molecule's chemical potential is the step from (H₂O)₁₂ to (H₂O)₁₃, by the means of about 16 searches of each. Without them, it's that of one molecule in the continuum, at 55.34 mol/L.", "properties": "Charges, spins and Wiberg's bond orders are of ωB97M-V's orbitals in SMD, in intrinsic atomic orbitals that are built on the free atoms' Hartree–Fock orbitals. The frontier levels are that calculation's too, where the lowest empty one is often a diffuse state, and the dipole is about the centre of mass.", "tests": "Of 464 species that were searched again with twice the starts, 13 came out over 14 kJ/mol lower with outer waters, which is 2.5 powers of ten in a constant, and 13 as much higher. The largest fall was 25 kJ/mol. Of 925 searches of outer waters on ions that had several, 1 ended over 25 kJ/mol above their middle one, or the lower of two. Such a stray is left out, but wouldn't be noticed in a complex with a ligand, which nearly always has only one. In 189 reactions with no outer waters, ωB97M-V/def2-QZVPPD was 2.9 kJ/mol from the main method on average (4.2% of their free energies' mean size). In 189 reactions with no outer waters, ωB97M-V by Psi4 was 0.9 kJ/mol from the main method on average (1.3% of their free energies' mean size).", "runs": "The runs below include those on rival forms, whose warnings needn't apply to the forms that are used."}, "results": [{"model": "with 12 outer waters", "equation": "[AsO₂(C₂H₃O₂)(OH)]⁻ + C₂H₄O₂ ⇌ [AsO(C₂H₃O₂)₂(OH)₂]⁻", "known_error": "We found too few measured constants of this sort to check it. As a rough guide, this is the check of our binding constants. Against 553 binding constants that were measured, or follow from measured constants, ωB97M-V's values with 12 outer waters were 2.5 powers of ten off on average (50% of their mean size), with a mean error of +1.8.", "scatter": "Independent searches of one solute's outer waters scatter by about 6 kJ/mol, which here is a standard deviation of about 1.5 in the value.", "log₁₀ K of exchange": {"ωB97M-V": -4.3, "PBE0-D3(BJ)": -5.8, "r²SCAN-D4": -4.7, "CCSD(T)": -7.0}, "agreement": "The 4 methods agree in sign, and span 2.7, or 63% of ωB97M-V's value. They share the structures and the model of the water, whose errors aren't in that spread."}, {"model": "with no outer waters", "equation": "[AsO₂(C₂H₃O₂)(OH)]⁻ + C₂H₄O₂ ⇌ [AsO(C₂H₃O₂)₂(OH)₂]⁻", "known_error": "We found too few measured constants of this sort to check it. As a rough guide, this is the check of our binding constants. Against 553 binding constants that were measured, or follow from measured constants, ωB97M-V's values with no outer waters were 9.3 powers of ten off on average (185% of their mean size), with a mean error of +9.3.", "log₁₀ K of exchange": {"ωB97M-V": -4.0, "PBE0-D3(BJ)": -3.0, "r²SCAN-D4": -2.0, "LC-ωPBE-D3(BJ)": -4.1, "CCSD(T)": -6.6}, "agreement": "The 5 methods agree in sign, and span 4.6, or 115% of ωB97M-V's value. They share the structures and the model of the water, whose errors aren't in that spread.", "in_another_continuum": {"ωB97M-V in C-PCM": -2.2}}], "free_energy's_parts_kJ_per_mol": {"ωB97M-V energy in a vacuum": -105.8, "ωB97M-V SMD solvation": 73.3, "B3LYP-D4 nuclear motion, with spin and symmetry": 55.3, "total with no outer waters": 22.9, "ωB97M-V change to the model with outer waters": 1.8, "total with 12 outer waters": 24.6}, "species": [{"species": "[AsO₂(C₂H₃O₂)(OH)]⁻", "spin": "singlet", "coordination_number": 4, "shape": "distorted tetrahedral", "bonds_to_the_centre": [{"donor": "carboxyl O of C₂H₃O₂", "B3LYP-D4_lengths_Å": [1.859], "ωB97M-V_bond_orders": [0.54]}, {"donor": "O", "B3LYP-D4_lengths_Å": [1.649, 1.652], "ωB97M-V_bond_orders": [1.15, 1.15]}, {"donor": "OH", "B3LYP-D4_lengths_Å": [1.77], "ωB97M-V_bond_orders": [0.72]}], "ωB97M-V_charges_e": {"As": 2.1, "C₂H₃O₂": -0.53, "O, on average": -1.07, "OH": -0.43}, "most_positive_proton": {"on": "O", "ωB97M-V_charge_e": 0.424, "B3LYP-D4_bond_length_Å": 0.974}, "ωB97M-V_levels_eV": {"highest filled": -10.432, "lowest empty": 0.751}, "ωB97M-V_dipole_D": 9.55, "ωB97M-V_SMD_solvation_energy_kJ_per_mol": -311.0, "CCSD_T1_diagnostic": 0.0165, "B3LYP-D4_zero_point_energy_kJ_per_mol": 184.0, "symmetry_number": 1, "searched": {"relaxations by the learned potential": 176, "constitutions ranked by DFT": 11, "forms that DFT began to relax": 9}, "other_forms": [{"form": "[AsO(C₂H₃O₂)(OH)₃]⁻", "spin": "singlet", "shape": "trigonal bipyramidal", "donors": {"carboxyl O of C₂H₃O₂": 1, "OH": 3, "O": 1}, "free_energy_above_it_with_no_outer_waters_kJ_per_mol": {"ωB97M-V": 8.1, "PBE0-D3(BJ)": 5.7, "r²SCAN-D4": 1.2, "LC-ωPBE-D3(BJ)": 10.1}}, {"form": "[As(C₂H₃O₂)(OH)₅]⁻", "spin": "singlet", "shape": "octahedral", "donors": {"carboxyl O of C₂H₃O₂": 1, "OH": 5}, "free_energy_above_it_with_no_outer_waters_kJ_per_mol": {"ωB97M-V": 20.2, "PBE0-D3(BJ)": 23.1, "r²SCAN-D4": 11.2, "LC-ωPBE-D3(BJ)": 24.9}}], "forms_compared_with_outer_waters": {"about": "Each is from its own search, and as DFT left it. Their free energies are by ωB97M-V and the learned potential's vibrations, and are unsure by about 10 kJ/mol. ", "forms": [{"form": "[AsO₂(C₂H₃O₂)(OH)]⁻", "spin": "singlet", "shape": "tetrahedral", "donors": {"carboxyl O of C₂H₃O₂": 1, "O": 2, "OH": 1}, "free_energy_kJ_per_mol": 0}, {"form": "[As(C₂H₃O₂)(OH)₅]⁻", "spin": "singlet", "shape": "octahedral", "donors": {"carboxyl O of C₂H₃O₂": 1, "OH": 5}, "free_energy_kJ_per_mol": 27}]}, "its_clusters_with_outer_waters": [{"hydrogen_bonds_given_to_the_outer_waters": 1, "hydrogen_bonds_taken_from_them": 7, "ωB97M-V_charge_on_them_e": -0.31, "B3LYP-D4_bonds_to_the_centre_Å": {"carboxyl O of C₂H₃O₂": [1.842], "O": [1.654, 1.668], "OH": [1.737]}, "ωB97M-V_chemical_potential_less_that_with_no_outer_waters_kJ_per_mol": -17.2}]}, {"species": "C₂H₄O₂", "spin": "singlet", "the_ligands'_movable_protons_are_on": {"carboxyl O": 1}, "most_positive_proton": {"on": "O", "ωB97M-V_charge_e": 0.427, "B3LYP-D4_bond_length_Å": 0.976}, "ωB97M-V_most_negative_donor's_charge_e": -0.61, "ωB97M-V_levels_eV": {"highest filled": -10.77, "lowest empty": 0.988}, "ωB97M-V_dipole_D": 2.73, "ωB97M-V_SMD_solvation_energy_kJ_per_mol": -27.4, "CCSD_T1_diagnostic": 0.0145, "B3LYP-D4_zero_point_energy_kJ_per_mol": 159.4, "symmetry_number": 1, "searched": {"relaxations by the learned potential": 132, "constitutions ranked by DFT": 1, "forms that DFT began to relax": 3}, "its_clusters_with_outer_waters": [{"hydrogen_bonds_given_to_the_outer_waters": 1, "hydrogen_bonds_taken_from_them": 2, "ωB97M-V_charge_on_them_e": 0.03, "ωB97M-V_chemical_potential_less_that_with_no_outer_waters_kJ_per_mol": 9.3}, {"hydrogen_bonds_given_to_the_outer_waters": 1, "hydrogen_bonds_taken_from_them": 3, "ωB97M-V_charge_on_them_e": -0.03, "ωB97M-V_chemical_potential_less_that_with_no_outer_waters_kJ_per_mol": 13.1}, {"hydrogen_bonds_given_to_the_outer_waters": 1, "hydrogen_bonds_taken_from_them": 2, "ωB97M-V_charge_on_them_e": 0.03, "ωB97M-V_chemical_potential_less_that_with_no_outer_waters_kJ_per_mol": 9.5}]}, {"species": "[AsO(C₂H₃O₂)₂(OH)₂]⁻", "spin": "singlet", "coordination_number": 5, "shape": "trigonal bipyramidal", "opposite_each_other": ["carboxyl O of C₂H₃O₂ and carboxyl O of C₂H₃O₂"], "bonds_to_the_centre": [{"donor": "carboxyl O of C₂H₃O₂", "B3LYP-D4_lengths_Å": [1.99, 1.993], "ωB97M-V_bond_orders": [0.42, 0.42]}, {"donor": "O", "B3LYP-D4_lengths_Å": [1.652], "ωB97M-V_bond_orders": [1.14]}, {"donor": "OH", "B3LYP-D4_lengths_Å": [1.751, 1.751], "ωB97M-V_bond_orders": [0.79, 0.78]}], "ωB97M-V_charges_e": {"As": 2.1, "C₂H₃O₂, on average": -0.55, "OH, on average": -0.47, "O": -1.06}, "most_positive_proton": {"on": "O", "ωB97M-V_charge_e": 0.384, "B3LYP-D4_bond_length_Å": 1.007}, "ωB97M-V_levels_eV": {"highest filled": -10.293, "lowest empty": 0.781}, "ωB97M-V_dipole_D": 2.66, "ωB97M-V_SMD_solvation_energy_kJ_per_mol": -265.1, "CCSD_T1_diagnostic": 0.016, "B3LYP-D4_zero_point_energy_kJ_per_mol": 349.6, "symmetry_number": 2, "searched": {"relaxations by the learned potential": 220, "constitutions ranked by DFT": 13, "forms that DFT began to relax": 9}, "other_forms": [{"form": "[As(C₂H₃O₂)₂(OH)₄]⁻", "spin": "singlet", "shape": "octahedral", "donors": {"carboxyl O of C₂H₃O₂": 2, "OH": 4}, "free_energy_above_it_with_no_outer_waters_kJ_per_mol": {"ωB97M-V": 1.7, "PBE0-D3(BJ)": 8.5, "r²SCAN-D4": 0.6, "LC-ωPBE-D3(BJ)": 5.8}}, {"form": "[AsO₂(C₂H₃O₂)₂]⁻", "spin": "singlet", "shape": "tetrahedral", "donors": {"carboxyl O of C₂H₃O₂": 2, "O": 2}, "free_energy_above_it_with_no_outer_waters_kJ_per_mol": {"ωB97M-V": 10.2, "PBE0-D3(BJ)": 16.7, "r²SCAN-D4": 18.5, "LC-ωPBE-D3(BJ)": 11.5}}], "B3LYP-D4_harmonic_wavenumbers_cm⁻¹": "20 40 47 52 67 83 135 175 203 205 219 233 288 294 327 354 364 516 525 607 612 673 682 689 721 819 832 879 952 957 1022 1023 1045 1047 1318 1331 1345 1357 1400 1407 1409 1411 1422 1423 1607 1609 2996 3007 3049 3049 3131 3132 3171 3172", "B3LYP-D4_atoms_Å": "As 0.000 0.000 0.000; O -1.750 0.785 -0.542; C -2.642 0.310 -1.359; C -3.790 1.240 -1.643; O -2.567 -0.819 -1.879; H -4.234 1.581 -0.695; H -3.406 2.130 -2.166; H -4.549 0.746 -2.261; O 1.624 -0.942 0.660; C 2.119 -0.974 1.862; C 3.445 -1.675 1.973; O 1.555 -0.472 2.851; H 3.803 -1.673 3.009; H 4.176 -1.172 1.320; H 3.341 -2.710 1.612; O -0.406 -1.565 -0.672; O 0.872 1.125 -0.839; O -0.590 0.288 1.623; H -1.245 -1.451 -1.218; H 0.155 0.059 2.261", "forms_compared_with_outer_waters": {"about": "Each is from its own search, and as DFT left it. Their free energies are by ωB97M-V and the learned potential's vibrations, and are unsure by about 10 kJ/mol. ", "forms": [{"form": "[AsO(C₂H₃O₂)₂(OH)₂]⁻", "spin": "singlet", "shape": "trigonal bipyramidal", "donors": {"carboxyl O of C₂H₃O₂": 2, "OH": 2, "O": 1}, "free_energy_kJ_per_mol": 0}, {"form": "[As(C₂H₃O₂)₂(OH)₄]⁻", "spin": "singlet", "shape": "octahedral", "donors": {"carboxyl O of C₂H₃O₂": 2, "OH": 4}, "free_energy_kJ_per_mol": 5}]}, "its_clusters_with_outer_waters": [{"hydrogen_bonds_given_to_the_outer_waters": 0, "hydrogen_bonds_taken_from_them": 6, "ωB97M-V_charge_on_them_e": -0.37, "B3LYP-D4_bonds_to_the_centre_Å": {"carboxyl O of C₂H₃O₂": [1.937, 1.979], "O": [1.666], "OH": [1.74, 1.753]}, "ωB97M-V_chemical_potential_less_that_with_no_outer_waters_kJ_per_mol": -4.8}], "the_first_cluster's_B3LYP-D4_atoms_Å": "As 0.000 0.000 0.000; O -1.507 0.555 -1.156; C -1.967 -0.033 -2.216; C -2.868 0.803 -3.075; O -1.670 -1.207 -2.521; H -3.562 1.384 -2.452; H -2.235 1.519 -3.626; H -3.415 0.178 -3.791; O 1.403 -0.653 1.166; C 1.465 -0.647 2.471; C 2.741 -1.214 3.022; O 0.555 -0.219 3.196; H 2.769 -1.119 4.113; H 3.598 -0.695 2.568; H 2.810 -2.276 2.737; O -0.098 -1.659 -0.558; O 1.019 1.089 -0.742; O -1.062 0.453 1.301; H -0.710 -1.684 -1.365; H -0.576 0.268 2.165; O 1.649 -1.776 -4.224; H 1.750 -2.247 -3.360; H 0.747 -1.986 -4.562; O 2.268 4.504 -0.156; H 3.058 4.182 -0.615; H 1.507 4.222 -0.727; O -0.983 -2.199 -5.004; H -1.367 -1.808 -4.187; H -1.248 -1.599 -5.718; O 3.688 1.088 -0.380; H 2.699 1.092 -0.460; H 3.976 1.891 -0.839; O 2.186 -2.834 -1.738; H 2.981 -2.253 -1.635; H 1.479 -2.403 -1.218; O 4.414 -1.223 -1.711; H 4.426 -1.035 -2.677; H 4.180 -0.367 -1.276; O 0.040 3.047 -4.248; H 0.645 3.603 -4.760; H 0.545 2.211 -4.072; O 4.249 -0.881 -4.507; H 4.804 -1.525 -4.971; H 3.333 -1.230 -4.584; O 1.437 0.884 -3.442; H 1.478 -0.058 -3.725; H 1.266 0.869 -2.472; O 0.088 3.546 -1.471; H 0.322 2.626 -1.196; H 0.059 3.498 -2.453; O 1.807 2.910 2.095; H 1.996 3.488 1.319; H 1.853 3.504 2.858; O -0.104 -3.685 1.424; H 0.577 -4.311 1.138; H -0.090 -2.983 0.743"}], "run_times": ["a search by a learned potential (OrbMol-v2, with a cheap continuum), with single points and forces by B3LYP-D4 in C-PCM water in PySCF (18 atoms): 392 s on 8 vCPUs (AMD EPYC).", "relaxation of the likeliest forms by B3LYP-D4 in C-PCM water, in PySCF, 2 runs (18 to 23 atoms): 294 to 873 s each on 8 vCPUs (AMD EPYC, Intel Xeon).", "a search by a learned potential (OrbMol-v2, with a cheap continuum), with single points by B3LYP-D4 in C-PCM water in PySCF, 2 runs (3 to 8 atoms): 18 to 58 s each on 8 vCPUs (AMD EPYC).", "relaxation of the likeliest forms by B3LYP-D4 in C-PCM water, in PySCF, 2 runs (3 to 8 atoms): 17 to 38 s each on 4 vCPUs (AMD EPYC).", "vibrations by B3LYP-D4 in C-PCM water, in PySCF, 3 runs (3 to 12 atoms): 5 to 329 s each on 4 vCPUs (AMD EPYC).", "def2-TZVPD single points in PySCF, in four functionals in SMD water, and in ωB97M-V also in C-PCM and a vacuum, 11 runs (3 to 23 atoms): 11 to 918 s each on 4 vCPUs (AMD EPYC, Intel Xeon).", "vibrations by B3LYP-D4 in C-PCM water, in PySCF, 5 runs (15 to 23 atoms): 189 to 860 s each on 16 vCPUs (AMD EPYC, Intel Xeon).", "a search for forms with more bound waters by a learned potential (OrbMol-v2, with a cheap continuum), with single points by B3LYP-D4 in C-PCM water in PySCF (18 atoms): 62 s on 8 vCPUs (AMD EPYC).", "a search of outer waters by a learned potential (OrbMol-v2, with a cheap continuum), 8 runs (44 to 59 atoms): 580 to 1,216 s each on 32 vCPUs (AMD EPYC).", "relaxation with outer waters by B3LYP-D4 in C-PCM water, in PySCF, 8 runs (44 to 59 atoms): 288 to 1,451 s each on 16 vCPUs (AMD EPYC, Intel Xeon).", "def2-TZVPD single points in PySCF, in three functionals in SMD water (48 atoms): 917 s on 16 vCPUs (AMD EPYC).", "def2-TZVPD single points in PySCF, in three functionals in SMD water, 3 runs (54 to 59 atoms): 752 to 916 s each on 32 vCPUs (AMD EPYC, Intel Xeon).", "vibrations with outer waters by B3LYP-D4 in C-PCM water, in PySCF, 8 runs (44 to 56 atoms): 1,165 to 1,591 s each on 32 vCPUs (AMD EPYC, Intel Xeon).", "def2-TZVPD single points in PySCF, in three functionals in SMD water, 3 runs (44 atoms): 1,020 to 1,484 s each on 8 vCPUs (AMD EPYC, Intel Xeon).", "a search by a learned potential (OrbMol-v2, with a cheap continuum), with single points and forces by B3LYP-D4 in C-PCM water in PySCF (26 atoms): 441 s on 16 vCPUs (AMD EPYC)."]}